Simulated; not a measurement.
{"formula": "TiMoPt2", "space_group": "P4/mmm", "property": "electric field gradients and quadrupole couplings", "method": {"name": "r²SCAN", "program": "dft", "known_error": "These runs use's own PAW data, which differ from the ground state's."}, "notes": ["The gradients are for atoms at rest. Vzz is the tensor's principal value of largest size. A coupling is the size of eQVzz/h, for the isotope's tabulated quadrupole moment Q (Stone, IAEA, INDC(NDS)-0833, 2021).", "Spin–orbit coupling is left out, which can move the gradients at and beside Pt. In our tests it moved some heavy elements' by next to nothing, and Bi's in Bi₂Se₃ by over half.", "We haven't compared a gradient at Pt with measurement, so the known error doesn't cover it."], "caution": "Some of these results are doubtful; see the notes after them.", "structure": {"cell": {"a": 3.877, "c": 4.024}, "sites": [["Ti", "1a", 0, 0, 0], ["Mo", "1c", 0.5, 0.5, 0], ["Pt", "2e", 0, 0.5, 0.5]], "relaxed_in": "r²SCAN", "starting_structure": "a calculated one from the Alexandria database"}, "values": {"sites": {"Ti": {"Vzz_1e21_V_per_m2": 1.67, "asymmetry": 0.0, "isotope": "49Ti", "quadrupole_coupling_size_MHz": 9.98, "highest_NQR_line_MHz": 2.14}, "Mo": {"Vzz_1e21_V_per_m2": 2.58, "asymmetry": 0.0, "isotope": "95Mo", "quadrupole_coupling_size_MHz": 1.37, "highest_NQR_line_MHz": 0.412}, "Pt": {"Vzz_1e21_V_per_m2": -6.78, "asymmetry": 0.61, "Vzz_axis": "along c"}}}, "ground_state": {"method": "r²SCAN", "program": "dft", "energy_above_hull_meV_per_atom": 88, "magnetic_order": "none"}, "notes_on_the_results": {"notes": ["By Löwdin's projections in the DFT code, Pt's d orbitals hold 8.83 electrons, and dxy + dx²−y² − (dxz + dyz)/2 − dz² is −0.01, with z along the axis of Vzz. These counts move charge from anions to cations, so they compare only between sites with like neighbours, and to about 0.03 electron. A positive imbalance makes Vzz more positive, but uneven p orbitals, which aren't counted, often outweigh it.", "The gradient at Pt is what is left of large parts that cancel.", "At Ti and Mo, a coarser mesh of k-points may change the gradient by up to a quarter, or by 0.04 × 10²¹ V/m² where it is small."]}, "run_times": {"this_property": ["r²SCAN single point with electric field gradients (4 atoms, 16,758 k-points): 50 s on 4 vCPUs (Intel Xeon).", "r²SCAN single point with electric field gradients on a coarser k-mesh as a check (4 atoms, 6,300 k-points): 58 s on 4 vCPUs (Intel Xeon).", "r²SCAN single point (4 atoms, 3,528 k-points): 20 s on 4 vCPUs (AMD EPYC).", "Together these used 8.5 vCPU-minutes."]}}